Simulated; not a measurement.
{"formula": "KGaP2S7", "space_group": "C2", "property": "orbital make-up of the electronic states", "method": {"name": "r²SCAN, with Löwdin's projections of the states", "program": "our DFT code", "known_error": "In our tests on 61 crystals, our DFT code and VASP agreed within 0.05 eV on a centre and 1 point on a share nine times in ten, but another choice of orbitals often changes a share by 10 to 60% of itself, and typically moves a centre by 0.1 eV, or by 0.3 for an early metal's d and 0.7 for a metal's p."}, "notes": ["Our DFT code projects the states on free atoms' orbitals, made orthogonal by Löwdin's method, and our own script averages over energy, so counts and shares are approximate.", "A shell's centre is the mean energy of the middle 80% of its filled states, over all its element's atoms, and its marks are the means around their 10% and 90% points. Its count includes its share of the bonds, so a formally empty shell has one too.", "Energies are from the valence-band top, and states are counted down to −17 eV. A shell may have gaps between its marks, so its centre is a mean and needn't be a level. Weight in a distant band can pull a mark far out, and the centre too.", "The shares of the highest filled and the lowest empty state are means over any states that are degenerate with them. Those within 0.3 eV can differ, since a flatter band nearby can outweigh that state.", "The rest of the states lies in shells that aren't named, such as most elements' outer s, or in no orbital, as between the atoms. Most metals' empty p shells aren't projected on, so their neighbours' counts and shares take in part of that weight.", "The remaining notes are on the crystal's structure and ground state.", "The gap in r²SCAN is typically 20 to 30% too narrow, by our tests."], "structure": {"cell": {"a": 8.603, "b": 9.757, "c": 6.413, "beta": 97.05}, "sites": [["K", "2a", 0, 0, 0], ["Ga", "2b", 0, 0.595, 0.5], ["P", "4c", 0.2025, 0.254, 0.5764], ["S", "2b", 0, 0.1267, 0.5], ["S", "4c", 0.1475, 0.4251, 0.7296], ["S", "4c", 0.1651, 0.6288, 0.2203], ["S", "4c", 0.1841, 0.7734, 0.6782]], "relaxed_in": "r²SCAN", "starting_structure": "a calculated one from the Open Quantum Materials Database"}, "values": {"filled_shells": {"K 3p": {"electrons_per_atom": 6.0, "centre_eV": -13.08, "lower_mark_eV": -13.2, "upper_mark_eV": -12.9}, "Ga 4s": {"electrons_per_atom": 1.0, "centre_eV": -6.94, "lower_mark_eV": -13.4, "upper_mark_eV": -3.9}, "Ga 4p": {"electrons_per_atom": 1.7, "centre_eV": null, "lower_mark_eV": null, "upper_mark_eV": -1.9}, "P 3p": {"electrons_per_atom": 2.8, "centre_eV": null, "lower_mark_eV": null, "upper_mark_eV": -3.5}, "S 3p": {"electrons_per_atom": 4.5, "centre_eV": -2.29, "lower_mark_eV": -6.2, "upper_mark_eV": -0.4}}, "shares_within_0.3_eV_of_the_valence_band_top_percent": {"S 3p": 97, "the rest": 2}, "shares_within_0.3_eV_of_the_conduction_band_bottom_percent": {"S 3p": 41, "Ga 4s": 30, "P 3p": 12, "Ga 4p": 1, "the rest": 16}, "shares_of_the_highest_filled_state_percent": {"S 3p": 98, "the rest": 2}, "shares_of_the_lowest_empty_state_percent": {"S 3p": 39, "Ga 4s": 31, "P 3p": 8, "the rest": 22}}, "ground_state": {"method": "r²SCAN", "program": "our DFT code", "energy_above_hull_meV_per_atom": 28, "magnetic_order": "none"}, "notes_on_the_results": {"notes": ["Part of Ga 4p lies far down, among the s bands, which pull its lower mark down to −14.1 eV, and can pull its centre too, which comes out at −6.27 eV, so neither is given as a value.", "Part of P 3p lies far down, among the s bands, which pull its lower mark down to −13.1 eV, and can pull its centre too, which comes out at −7.46 eV, so neither is given as a value.", "The highest energy at which K 3p holds most of the states is −12.97 eV, with no empty range between that and the next filled states."]}, "run_times": {"this_property": ["Our DFT code, r²SCAN single point with density of states (11 atoms, 4×4×4 k-mesh, 9×9×9 k-mesh for the density of states): 45 s on 16 vCPUs (Intel Xeon)."]}}